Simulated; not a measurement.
{"formula": "NaAlF4", "space_group": "Cmcm", "property": "infrared spectrum", "method": {"name": "r²SCAN, from the harmonic vibrations at Γ and the Born charges", "program": "dft", "known_error": "In our tests of r²SCAN on 200 measured infrared and Raman lines of 41 crystals, half of the frequencies were within 1.6% and nine in ten within 7%, soft ones worst, but no intensity was compared with a measurement."}, "notes": ["By symmetry, the optical modes are 5Ag + 4B1g + B2g + 5B3g, seen in Raman spectra alone; 6B1u + 6B2u + 4B3u, seen in infrared spectra alone; and 2Au, seen in neither.", "Only a few kinds of bond are examined in naming a mode's motion, so it may also stretch others.", "The lines are at their harmonic, transverse frequencies. Stability away from Γ wasn't calculated. Intensities are areas, averaged over directions and for a mole of the formula as it's written. A relative one has the largest as 100, and is null where symmetry forbids the line. Brackets give the direction of the field that is absorbed. Only the main shares of the kinetic energy are given.", "The remaining notes are on the crystal's structure and ground state.", "The gap of a halide in r²SCAN is typically 25 to 35% too narrow, by our tests."], "caution": "Some of these results are doubtful; see the notes after them.", "structure": {"cell": {"a": 3.622, "b": 14.913, "c": 5.251}, "sites": [["Na", "4c", 0, 0.3046, 0.25], ["Al", "4c", 0, 0.0852, 0.25], ["F", "4a", 0, 0, 0], ["F", "4c", 0, 0.581, 0.25], ["F", "8f", 0, 0.1701, 0.487]], "relaxed_in": "r²SCAN", "starting_structure": "a measured one from the Crystallography Open Database"}, "values": {"infrared_active_lines": 16, "strongest_line_cm-1": 607, "its_intensity_km_per_mol": 341, "total_intensity_km_per_mol": 1690, "highest_polar_longitudinal_frequency_cm-1": 751, "lines": [{"frequency_cm-1": 21, "symmetry": "B1u (∥ c)", "relative_intensity": 0, "raman_active": false, "kinetic_energy": "F 92%"}, {"frequency_cm-1": 132, "symmetry": "B1g", "relative_intensity": null, "raman_active": true, "kinetic_energy": "F 43%, Na 41%, Al 15%"}, {"frequency_cm-1": 159, "symmetry": "B3g", "relative_intensity": null, "raman_active": true, "kinetic_energy": "F 77%"}, {"frequency_cm-1": 169, "symmetry": "Ag", "relative_intensity": null, "raman_active": true, "kinetic_energy": "Na 99%"}, {"frequency_cm-1": 173, "symmetry": "B3u (∥ a)", "relative_intensity": 4, "raman_active": false, "kinetic_energy": "Na 60%, F 32%"}, {"frequency_cm-1": 176, "symmetry": "B2u (∥ b)", "relative_intensity": 26, "raman_active": false, "kinetic_energy": "Na 71%, F 28%"}, {"frequency_cm-1": 184, "symmetry": "B1u (∥ c)", "relative_intensity": 17, "raman_active": false, "kinetic_energy": "Na 56%, F 43%"}, {"frequency_cm-1": 207, "symmetry": "B3g", "relative_intensity": null, "raman_active": true, "kinetic_energy": "F 68%, Na 29%"}, {"frequency_cm-1": 219, "symmetry": "Ag", "relative_intensity": null, "raman_active": true, "kinetic_energy": "F 87%"}, {"frequency_cm-1": 221, "symmetry": "Au", "relative_intensity": null, "raman_active": false, "kinetic_energy": "F 100%"}, {"frequency_cm-1": 222, "symmetry": "B3g", "relative_intensity": null, "raman_active": true, "kinetic_energy": "Na 54%, F 43%"}, {"frequency_cm-1": 224, "symmetry": "B1g", "relative_intensity": null, "raman_active": true, "kinetic_energy": "Na 55%, Al 23%, F 21%"}, {"frequency_cm-1": 233, "symmetry": "B2u (∥ b)", "relative_intensity": 4, "raman_active": false, "kinetic_energy": "F 95%"}, {"frequency_cm-1": 237, "symmetry": "B1u (∥ c)", "relative_intensity": 8, "raman_active": false, "kinetic_energy": "F 84%, Na 16%"}, {"frequency_cm-1": 244, "symmetry": "B2g", "relative_intensity": null, "raman_active": true, "kinetic_energy": "F 100%"}, {"frequency_cm-1": 256, "symmetry": "Au", "relative_intensity": null, "raman_active": false, "kinetic_energy": "F 100%"}, {"frequency_cm-1": 271, "symmetry": "B3u (∥ a)", "relative_intensity": 4, "raman_active": false, "kinetic_energy": "F 78%, Na 20%"}, {"frequency_cm-1": 307, "symmetry": "Ag", "relative_intensity": null, "raman_active": true, "kinetic_energy": "F 93%"}, {"frequency_cm-1": 329, "symmetry": "B1g", "relative_intensity": null, "raman_active": true, "kinetic_energy": "F 59%, Al 38%"}, {"frequency_cm-1": 339, "symmetry": "B1u (∥ c)", "relative_intensity": 22, "raman_active": false, "kinetic_energy": "F 72%, Al 26%"}, {"frequency_cm-1": 344, "symmetry": "B3u (∥ a)", "relative_intensity": 86, "raman_active": false, "kinetic_energy": "F 52%, Al 47%"}, {"frequency_cm-1": 363, "symmetry": "B2u (∥ b)", "relative_intensity": 7, "raman_active": false, "kinetic_energy": "F 97%"}, {"frequency_cm-1": 396, "symmetry": "B2u (∥ b)", "relative_intensity": 24, "raman_active": false, "kinetic_energy": "F 62%, Al 35%"}, {"frequency_cm-1": 401, "symmetry": "B3g", "relative_intensity": null, "raman_active": true, "kinetic_energy": "F 79%, Al 18%"}, {"frequency_cm-1": 444, "symmetry": "Ag", "relative_intensity": null, "raman_active": true, "kinetic_energy": "F 77%, Al 23%"}, {"frequency_cm-1": 464, "symmetry": "B1u (∥ c)", "relative_intensity": 14, "raman_active": false, "kinetic_energy": "F 86%", "motion": "stretches Al–F"}, {"frequency_cm-1": 586, "symmetry": "B2u (∥ b)", "relative_intensity": 32, "raman_active": false, "kinetic_energy": "F 84%, Al 16%", "motion": "stretches Al–F"}, {"frequency_cm-1": 607, "symmetry": "B1u (∥ c)", "relative_intensity": 100, "raman_active": false, "kinetic_energy": "F 63%, Al 37%", "motion": "stretches Al–F"}, {"frequency_cm-1": 614, "symmetry": "B3g", "relative_intensity": null, "raman_active": true, "kinetic_energy": "Al 67%, F 32%", "motion": "stretches Al–F"}, {"frequency_cm-1": 632, "symmetry": "B1g", "relative_intensity": null, "raman_active": true, "kinetic_energy": "F 77%, Al 23%", "motion": "stretches Al–F"}, {"frequency_cm-1": 638, "symmetry": "B3u (∥ a)", "relative_intensity": 80, "raman_active": false, "kinetic_energy": "F 78%, Al 22%", "motion": "stretches Al–F"}, {"frequency_cm-1": 653, "symmetry": "B2u (∥ b)", "relative_intensity": 65, "raman_active": false, "kinetic_energy": "F 73%, Al 27%", "motion": "stretches Al–F"}, {"frequency_cm-1": 688, "symmetry": "Ag", "relative_intensity": null, "raman_active": true, "kinetic_energy": "Al 56%, F 44%", "motion": "stretches Al–F"}]}, "ground_state": {"method": "r²SCAN", "program": "dft", "energy_above_hull_meV_per_atom": 2, "magnetic_order": "none"}, "notes_on_the_results": {"notes": ["The second strongest line, at 344 cm⁻¹, is 86% as strong as the strongest, so a small error could make them change places.", "The Born charges, as means over directions and each element's atoms, are 1.07 for Na, 2.86 for Al and −0.98 for F. A line's dipole needn't follow from the mean Born charges, since their principal values run from −1.62 to −0.69 for F.", "The polar mode at 21 cm⁻¹ is so soft that a small error in the forces would move it far.", "The lowest vibration at Γ, at 21 cm⁻¹, is too near zero to tell whether the crystal would distort."]}, "run_times": {"this_property": ["r²SCAN DFPT Γ-point phonons, permittivity and Born charges with their ground state (12 atoms, 80 k-points, further k-points of its own for the field's response): 22 s on 16 vCPUs (Intel Xeon)."]}}